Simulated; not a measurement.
{"formula": "YNi3Si2", "space_group": "C2/m", "property": "relaxed structure and formation energy", "method": {"name": "r²SCAN", "program": "dft", "known_error": "On magnetic metals in our tests, it missed measured formation enthalpies by 0.08 eV per atom and volumes by 2% on average. Its competing phases and elements may have used any of our builds. Put on one zero, their energies agreed within 0.13 meV per atom in nine of ten, but about one magnetic run in fifty ended in another state."}, "notes": ["A learned potential took the relaxation's first steps, and DFT finished it. No distortion of lower symmetry was looked for, except any that an order of spins or orbitals brings, so the crystal may be unstable against one.", "The hull is built from a list of measured and predicted phases of these elements, in the same method. Most of those were relaxed by a learned potential and then loosely by DFT, which in a few left the potential's cell as it was.", "In our tests the cohesive energies of 22 transition metals missed by 0.4 eV per atom on average, and a compound carries its elements' errors in proportion.", "The states at the Fermi level are averaged over about 0.1 eV.", "A label such as Y1 counts that element's sites, in the structure's order.", "The formation energy is relative to hcp Y (ferromagnetic in r²SCAN, unlike the real metal; the moments lower that metal by about 40 meV per Y atom), ferromagnetic fcc Ni and diamond Si.", "Our list of phases has no other structure of this formula, so none was compared."], "caution": "Some of these results are doubtful; see the notes after them.", "structure": {"cell": {"a": 15.157, "b": 3.756, "c": 9.227, "beta": 107.51}, "sites": [["Y", "2a", 0, 0, 0], ["Y", "4i", 0.1552, 0, 0.6984], ["Ni", "2d", 0, 0.5, 0.5], ["Ni", "4i", 0.0483, 0, 0.3409], ["Ni", "4i", 0.2165, 0, 0.3929], ["Ni", "4i", 0.323, 0, 0.0311], ["Ni", "4i", 0.3732, 0, 0.7964], ["Si", "4i", 0.2002, 0, 0.1307], ["Si", "4i", 0.3608, 0, 0.5501], ["Si", "4i", 0.4709, 0, 0.2291]], "relaxed_in": "r²SCAN", "before_relaxation": {"source": "a calculated one from the Alexandria database", "space_group": "C2/m", "cell": {"a": 15.298, "b": 3.779, "c": 9.289, "beta": 107.7}, "sites": [["Y", "2a", 0, 0, 0], ["Y", "4i", 0.1551, 0, 0.6987], ["Ni", "2d", 0, 0.5, 0.5], ["Ni", "4i", 0.0474, 0, 0.3415], ["Ni", "4i", 0.2164, 0, 0.3931], ["Ni", "4i", 0.323, 0, 0.0315], ["Ni", "4i", 0.3732, 0, 0.7964], ["Si", "4i", 0.2001, 0, 0.1308], ["Si", "4i", 0.3612, 0, 0.549], ["Si", "4i", 0.4699, 0, 0.2272]]}}, "values": {"formation_energy_eV_per_atom": -0.774, "energy_above_hull_meV_per_atom": 0, "cohesive_energy_eV_per_atom": 5.34, "band_gap_eV": 0.0, "states_at_fermi_level_per_eV_per_atom": 0.47, "unenhanced_sommerfeld_coefficient_mJ_per_K2_per_mol_of_atoms": 1.11, "density_g_per_cm3": 6.39, "volume_Å3_per_atom": 13.92, "magnetic_order": "ferromagnetic", "kind_of_order_is_decided_in_this_method": false, "net_moment_μB_per_formula_unit": 0.31, "dimensions_of_bonding": 3, "is_polar": false, "nearest_neighbours_Å": {"Ni–Si": 2.22, "Y–Si": 2.9}, "neighbours": {"Y1": "6 Si (2 at 2.91 and 4 at 2.96 Å) and 10 Ni (4 at 2.93, 2 at 3.01 and 4 at 3.36 Å)", "Y2": "6 Si (2 at 2.90, 2 at 2.92 and 2 at 2.96 Å) and 11 Ni at 3.00 to 3.35 Å", "Ni1": "4 Si (2 at 2.29 and 2 at 2.40 Å), 4 Ni at 2.62 Å and 4 Y at 3.13 Å", "Ni2 and Ni3": "4 Si at 2.23 to 2.37 Å, 5 Ni at 2.45 to 2.73 Å and 3 Y at 3.00 to 3.22 Å", "Ni4": "4 Si (1 at 2.31, 2 at 2.36 and 1 at 2.43 Å), 3 Ni (1 at 2.50 and 2 at 2.83 Å) and 5 Y (2 at 3.06, 1 at 3.35 and 2 at 3.36 Å)", "Ni5": "4 Si (1 at 2.22, 2 at 2.38 and 1 at 2.44 Å), 5 Ni (1 at 2.50, 2 at 2.64 and 2 at 2.73 Å) and 3 Y (2 at 2.93 and 1 at 3.15 Å)", "Si1": "6 Ni (1 at 2.31, 3 at 2.36 and 2 at 2.38 Å) and 3 Y (1 at 2.91 and 2 at 2.96 Å)", "Si2": "7 Ni at 2.22 to 2.37 Å, 1 Si at 2.74 Å and 2 Y at 2.92 Å", "Si3": "5 Ni at 2.29 to 2.44 Å, 1 Si at 2.74 Å and 4 Y (2 at 2.90 and 2 at 2.96 Å)"}, "shortest_distances_of_other_pairs_Å": {"Y–Y": 3.76}, "lowest_mixture_of_other_formulas": [{"formula": "YNi2Si2", "space_group": "I4/mmm", "share_of_atoms": 0.5, "formation_energy_eV_per_atom": -0.873, "structure_is_from": "the Materials Project"}, {"formula": "YNi5Si3", "space_group": "Pnma", "share_of_atoms": 0.3, "formation_energy_eV_per_atom": -0.712, "structure_is_from": "the Materials Project"}, {"formula": "YNi4Si", "space_group": "Cmmm", "share_of_atoms": 0.2, "formation_energy_eV_per_atom": -0.588, "structure_is_from": "the Materials Project"}], "energy_above_that_mixture_meV_per_atom": -6}, "notes_on_the_results": {"notes": ["The relaxed crystal is itself among the listed phases, one from Alexandria.", "The magnetic order is undecided, since the lowest states are too close to rank with confidence. DFT often gives a metal weak moments that the real one lacks, so this one's may not be real."]}, "run_times": {"relaxation_and_ground_state": ["The learned potential PET-OMat, first guess at the structure, which DFT may not use (18 atoms): 9 s on 4 vCPUs (AMD EPYC).", "r²SCAN single point, 17 runs: from 13 s (18 atoms, 144 k-points, light settings) to 4.2 min (36 atoms, 72 k-points, spin-polarised, light settings) on 4 vCPUs, summing to 30 min.", "r²SCAN single point, 3 runs (spin-polarised): from 19 s (18 atoms, 144 k-points, light settings) to 81 s (36 atoms, 216 k-points) on 16 vCPUs (AMD EPYC), summing to 2.1 min.", "r²SCAN single point, 2 runs (36 atoms, spin-polarised): 5 s (216 k-points) and 6 s (72 k-points, light settings) on one H100 GPU.", "r²SCAN relaxation (18 atoms, 180 k-points, spin-polarised, 5 steps): 4 s on one H100 GPU.", "r²SCAN single point (36 atoms, 75 k-points, spin-polarised, light settings): 2.3 min on 4 vCPUs (AMD EPYC 9R45).", "r²SCAN single point with band energies (18 atoms, 432 k-points, bands at 277 k-points, spin-polarised): 54 s on 16 vCPUs (AMD EPYC).", "Together these used 3.0 vCPU-hours and 16 s of an H100."]}}